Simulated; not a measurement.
{"material": "amorphous SiO₂/largely crystalline HfO₂ with an oxide layer of 75% Yb and 25% Ti", "family": "dipole layers between amorphous silica and largely crystalline hafnia", "design": {"dopant": "Ti", "codopant": "Yb", "share": 75}, "added_cations_1e14_per_cm2": {"Ti": 1.81, "Yb": 5.44}, "method": "Learned potentials made this structure. NEP89 quenched the two films, and PET-MAD relaxed them, and then, with every mass set to 25 u, melted the middle of the stack at 5000 K, held it at 3200 K for 4.5 ps, cooled it to 1400 K in 9 ps and then to 100 K, and relaxed it. r²SCAN in VASP at 420 eV (PAW, Γ point, dipole correction) then relaxed it for up to 12 steps, towards 0.12 eV/Å. Atoms tagged 0 stayed where the potentials put them, and those tagged 2 moved as one body. A threshold shift is the vacuum step of a blank, which is the same stack with a layer of HfO₂, less this stack's. The learned potential is poor for open 4f shells, so it melted Lu in place of Yb, and only the DFT relaxation tells the two apart. There Yb is trivalent, with its 4f electrons held in the core, so their levels are left out of the gap. Our DFT code has no PAW file of Eu, Gd or Yb with 4f in the core, so VASP calculated these cells. The undoped ones are our DFT code's.", "check_against_measurements": "This method missed its check: for six elements, differences between mean shifts were 0.32 V off, where 0.25 was allowed and predicting no change gives 0.44. That supports a large change's direction, and not its size. The other quantities are unchecked. Measured with Ti alone, in other stacks: about +0.25 V for 1 nm of its oxide (Maeng et al., Applied Physics Letters 96, 082905, 2010). No measured shift was compared for Yb.", "limits": "There is no silicon channel, gate metal or fixed charge, and the layer was put at the interface by hand. The potentials have no explicit long-range electrostatics. PET-MAD's energies favour large dipoles more than r²SCAN's do, so it probably exaggerates differences between layers. The slab's free faces can set its gap. The melt's height is fixed by an assumed volume for each oxide, which the added thickness mostly repeats.", "note": "This is one small glass. Its step scatters from glass to glass by 0.6 to 1.2 V, depending on the layer, so only the mean of many is a prediction. A state's shares are of its weight inside VASP's PAW spheres, and another division would give other shares.", "zero_of_the_shifts": "The blank only adds HfO₂ to HfO₂, which should shift nothing, yet its vacuum step lies 0.26 ± 0.05 V from that of the stack with no layer, for an unknown cause. So the zero of these shifts is unsure by about that much, and those from the blank were mostly more negative than the measured ones. This layer's mean shift is negative from the blank and positive from the stack with no layer, so the calculation doesn't show which way it moves a threshold.", "threshold_shift_of_all_cells_V": {"mean": -0.137, "standard_error": 0.068, "cells": 126, "mean_from_the_stack_with_no_layer": 0.123}, "r2SCAN": {"vacuum_step_hafnia_less_silica_eV": -1.916, "slab_gap_eV": 3.333, "highest_filled_state_shares": {"Si": 0.01, "O": 0.94, "Hf": 0.0, "Yb": 0.05, "Ti": 0.0}, "lowest_empty_state_shares": {"Si": 0.0, "O": 0.12, "Hf": 0.02, "Yb": 0.02, "Ti": 0.84}, "threshold_shift_V": 0.498, "largest_force_left_eV_per_angstrom": 0.218, "dopants": {"Ti": {"effective_coordination_number": 4.45, "oxygen_bond_angstrom": 1.857, "share_of_its_oxygens_on_Si": 0.22, "share_of_its_oxygens_on_Hf": 0.78}, "Yb": {"effective_coordination_number": 5.12, "oxygen_bond_angstrom": 2.202, "share_of_its_oxygens_on_Si": 0.67, "share_of_its_oxygens_on_Hf": 0.63}}, "Si_O_Si_bridges": 38, "oxygens_on_one_Si": 20, "O_O_bonds": 0}, "structure_from_the_learned_potentials": {"cell_angstrom": [10.5, 10.5, 29.0], "elements": "Si O O Si Si Si Si O O Si Si O Si O O O O O O Si O O Si O O O O Si O Si O Si O O O O O O Si O O O Si O Si O Si Si O Si O Si Si O O Si O O O O O O O Si O Si O O O O O O O O O Hf Hf Hf O O O Hf O Hf O Hf O Hf Hf Hf O O O Hf O O Hf Hf O O Hf Hf O O O Hf O O Hf O O Hf O O O O O Hf Hf O O Hf O O Hf O O Hf Hf O O O O O O O O O O O Hf O O O Yb O O O Yb Yb O O Yb Yb O Yb O Ti O O O O O Ti O", "tags": "000110000011010101110110011001011111011101001111100011011110010010101010121212222212222122112112112121211122111211212122112212222111211211211122111111111111111111111", "positions_angstrom": [[0.76, 0.581, 5.89], [4.452, 4.374, 8.056], [8.65, 3.185, 6.779], [0.608, 4.098, 12.695], [9.884, 5.349, 10.24], [4.683, 7.5, 6.589], [5.706, 1.906, 5.982], [0.191, 9.733, 6.596], [2.17, 0.05, 5.237], [8.631, 1.666, 6.19], [6.051, 6.94, 10.59], [4.436, 6.885, 10.322], [9.533, 9.768, 7.739], [10.171, 4.865, 13.821], [4.379, 6.017, 5.976], [9.699, 0.66, 12.04], [1.183, 1.844, 6.815], [3.652, 10.014, 12.05], [0.296, 2.564, 13.155], [4.532, 6.497, 14.945], [5.341, 3.475, 5.717], [5.802, 10.09, 9.143], [4.274, 1.802, 14.194], [3.704, 10.429, 7.492], [3.813, 7.754, 7.945], [4.007, 2.078, 12.573], [10.446, 6.778, 9.615], [9.352, 4.511, 7.382], [2.787, 3.875, 6.079], [0.68, 8.276, 15.519], [4.206, 8.718, 5.599], [0.715, 1.088, 12.611], [8.238, 9.832, 10.258], [3.63, 6.65, 13.574], [4.83, 8.047, 15.346], [6.407, 0.618, 11.564], [7.197, 1.58, 5.439], [6.269, 8.439, 11.169], [3.217, 4.346, 9.149], [8.729, 5.698, 11.269], [8.646, 0.603, 7.432], [3.754, 4.043, 10.603], [1.56, 3.396, 7.026], [2.054, 3.38, 8.571], [3.227, 7.193, 9.311], [2.133, 4.5, 13.06], [0.537, 8.256, 9.909], [3.419, 0.964, 11.408], [2.148, 8.232, 9.908], [7.62, 7.162, 7.738], [9.89, 1.242, 5.196], [4.726, 0.668, 8.522], [6.6, 9.898, 10.541], [1.786, 1.238, 11.41], [8.622, 8.436, 7.735], [9.246, 9.66, 11.511], [6.981, 6.803, 9.232], [3.948, 1.216, 9.869], [5.86, 1.688, 14.482], [9.582, 4.357, 8.979], [0.354, 4.46, 6.747], [0.002, 9.514, 9.032], [4.675, 0.869, 5.262], [4.265, 4.461, 6.431], [3.496, 0.547, 14.833], [3.661, 10.243, 5.867], [2.478, 5.8, 9.069], [8.454, 5.859, 7.154], [0.046, 8.727, 11.391], [5.608, 1.663, 7.599], [6.124, 5.834, 11.793], [6.298, 7.531, 6.851], [8.865, 6.904, 18.643], [6.563, 1.632, 23.801], [5.755, 5.455, 14.623], [5.125, 1.631, 22.276], [1.593, 0.593, 16.066], [10.381, 5.126, 22.271], [6.238, 10.38, 21.989], [9.008, 5.125, 23.74], [3.712, 6.886, 21.796], [10.375, 1.63, 22.273], [0.084, 6.958, 16.274], [5.123, 8.632, 22.281], [3.71, 10.384, 21.793], [7.711, 10.379, 23.374], [8.97, 3.371, 21.788], [6.732, 6.667, 19.495], [7.713, 6.878, 23.374], [7.714, 3.376, 23.372], [1.559, 6.867, 18.959], [6.652, 8.702, 19.81], [3.752, 8.636, 23.753], [9.181, 3.463, 19.617], [5.213, 5.252, 20.157], [8.963, 6.881, 21.789], [0.067, 10.459, 19.457], [6.905, 0.22, 19.617], [1.311, 8.631, 23.801], [10.351, 1.808, 20.145], [2.461, 6.881, 23.378], [5.895, 3.383, 19.288], [6.246, 3.379, 21.98], [7.85, 2.349, 16.245], [3.472, 5.776, 15.981], [6.399, 3.539, 15.427], [0.997, 3.378, 21.98], [6.569, 5.127, 23.801], [9.822, 3.474, 15.952], [7.608, 2.202, 19.27], [8.794, 10.436, 18.62], [2.462, 3.378, 23.375], [5.416, 3.517, 17.335], [6.588, 6.613, 17.519], [0.99, 6.88, 21.988], [10.326, 5.1, 20.214], [0.988, 10.382, 21.987], [8.437, 6.676, 16.609], [2.458, 10.382, 23.377], [9.004, 8.631, 23.744], [9.989, 9.391, 15.483], [3.335, 6.228, 19.596], [3.754, 1.631, 23.75], [3.719, 3.377, 21.792], [3.182, 3.788, 16.828], [6.238, 6.882, 21.99], [1.317, 5.128, 23.801], [10.375, 8.631, 22.273], [5.13, 5.128, 22.277], [7.507, 4.709, 19.532], [10.195, 1.465, 16.075], [4.124, 3.307, 14.88], [8.96, 10.381, 21.787], [7.399, 3.467, 13.555], [9.843, 3.805, 17.824], [6.564, 8.63, 23.804], [5.368, 1.568, 20.101], [6.388, 0.12, 17.697], [1.311, 1.634, 23.802], [8.268, 7.08, 14.547], [8.295, 0.457, 16.66], [1.097, 10.414, 17.9], [3.757, 5.13, 23.746], [9.004, 1.625, 23.746], [3.021, 9.064, 13.796], [2.667, 1.928, 16.976], [2.05, 9.046, 15.946], [7.73, 0.075, 14.762], [4.224, 4.731, 12.432], [5.655, 8.592, 17.23], [7.724, 8.684, 16.424], [1.293, 4.063, 15.968], [7.881, 5.494, 13.12], [7.499, 1.392, 13.099], [1.134, 7.77, 14.041], [1.637, 5.771, 14.691], [8.379, 9.106, 12.744], [8.452, 8.884, 14.539], [4.595, 7.468, 18.838], [1.22, 0.183, 13.831], [3.198, 4.516, 18.663], [10.44, 8.614, 20.215], [0.438, 4.46, 11.141], [10.416, 6.844, 19.622], [8.165, 4.814, 15.863]]}, "structure_after_r2SCAN": {"cell_angstrom": [10.5, 10.5, 29.0], "elements": "Si O O Si Si Si Si O O Si Si O Si O O O O O O Si O O Si O O O O Si O Si O Si O O O O O O Si O O O Si O Si O Si Si O Si O Si Si O O Si O O O O O O O Si O Si O O O O O O O O O Hf Hf Hf O O O Hf O Hf O Hf O Hf Hf Hf O O O Hf O O Hf Hf O O Hf Hf O O O Hf O O Hf O O Hf O O O O O Hf Hf O O Hf O O Hf O O Hf Hf O O O O O O O O O O O Hf O O O Yb O O O Yb Yb O O Yb Yb O Yb O Ti O O O O O Ti O", "tags": "000110000011010101110110011001011111011101001111100011011110010010101010121212222212222122112112112121211122111211212122112212222111211211211122111111111111111111111", "positions_angstrom": [[0.76, 0.581, 5.89], [4.452, 4.374, 8.056], [8.65, 3.185, 6.779], [0.755, 4.286, 12.631], [9.955, 5.409, 10.174], [4.683, 7.5, 6.589], [5.706, 1.906, 5.982], [0.191, 9.733, 6.596], [2.17, 0.05, 5.237], [8.631, 1.666, 6.19], [6.097, 7.049, 10.582], [4.479, 6.957, 10.338], [9.533, 9.768, 7.739], [10.4, 5.112, 13.795], [4.379, 6.017, 5.976], [9.954, 0.759, 11.842], [1.183, 1.844, 6.815], [3.779, 10.253, 11.996], [0.276, 2.777, 13.06], [4.78, 6.798, 14.778], [5.341, 3.475, 5.717], [5.789, 10.104, 9.168], [4.624, 2.045, 14.131], [3.704, 10.429, 7.492], [3.813, 7.754, 7.945], [4.302, 2.297, 12.517], [10.487, 6.809, 9.483], [9.352, 4.511, 7.382], [2.787, 3.875, 6.079], [1.018, 8.618, 15.578], [4.206, 8.718, 5.599], [0.854, 1.318, 12.56], [8.285, 9.949, 10.175], [3.834, 6.832, 13.434], [5.032, 8.381, 15.107], [6.524, 0.779, 11.508], [7.197, 1.58, 5.439], [6.347, 8.541, 11.17], [3.228, 4.341, 9.149], [8.856, 5.801, 11.246], [8.646, 0.603, 7.432], [3.823, 4.06, 10.586], [1.56, 3.396, 7.026], [2.054, 3.38, 8.571], [3.252, 7.212, 9.327], [2.289, 4.65, 12.988], [0.556, 8.27, 9.878], [3.585, 1.219, 11.385], [2.167, 8.248, 9.931], [7.62, 7.162, 7.738], [9.89, 1.242, 5.196], [4.726, 0.668, 8.522], [6.658, 10.01, 10.535], [1.98, 1.592, 11.436], [8.622, 8.436, 7.735], [9.322, 9.794, 11.409], [7.007, 6.845, 9.235], [4.02, 1.362, 9.818], [6.212, 1.875, 14.428], [9.582, 4.357, 8.979], [0.354, 4.46, 6.747], [0.028, 9.548, 9.024], [4.675, 0.869, 5.262], [4.265, 4.461, 6.431], [3.795, 0.823, 14.766], [3.661, 10.243, 5.867], [2.514, 5.807, 9.11], [8.454, 5.859, 7.154], [-0.004, 8.688, 11.354], [5.608, 1.663, 7.599], [6.242, 5.953, 11.772], [6.298, 7.531, 6.851], [9.119, 7.518, 18.426], [6.892, 2.239, 23.564], [6.069, 5.833, 14.567], [5.454, 2.238, 22.038], [1.909, 0.969, 16.016], [10.709, 5.733, 22.034], [6.566, 10.987, 21.751], [9.337, 5.732, 23.502], [4.04, 7.493, 21.558], [10.704, 2.237, 22.035], [0.406, 7.259, 16.253], [5.451, 9.239, 22.044], [4.038, 10.991, 21.555], [8.039, 10.986, 23.136], [9.298, 3.978, 21.55], [7.033, 7.268, 19.254], [8.042, 7.486, 23.136], [8.042, 3.983, 23.134], [1.913, 7.479, 18.742], [6.924, 9.278, 19.651], [4.08, 9.243, 23.516], [9.484, 4.069, 19.385], [5.527, 5.844, 19.935], [9.292, 7.488, 21.551], [0.362, 11.046, 19.328], [7.202, 0.782, 19.382], [1.64, 9.238, 23.563], [10.665, 2.431, 19.922], [2.789, 7.488, 23.14], [6.232, 3.958, 19.135], [6.575, 3.986, 21.742], [8.191, 2.802, 16.122], [3.734, 6.11, 15.841], [6.688, 3.882, 15.304], [1.325, 3.985, 21.743], [6.898, 5.734, 23.564], [10.117, 3.89, 15.783], [7.929, 2.784, 19.084], [9.103, 10.992, 18.458], [2.791, 3.986, 23.137], [5.723, 4.002, 17.202], [6.902, 7.211, 17.274], [1.318, 7.488, 21.75], [10.64, 5.703, 19.982], [1.316, 10.989, 21.749], [8.747, 7.031, 16.403], [2.787, 10.989, 23.14], [9.332, 9.238, 23.506], [10.338, 9.74, 15.628], [3.652, 6.773, 19.353], [4.082, 2.238, 23.512], [4.047, 3.984, 21.554], [3.491, 4.177, 16.712], [6.567, 7.489, 21.752], [1.645, 5.735, 23.563], [10.703, 9.238, 22.036], [5.458, 5.735, 22.039], [7.825, 5.315, 19.34], [10.558, 1.932, 16.131], [4.495, 3.599, 14.737], [9.288, 10.988, 21.549], [7.549, 3.811, 13.417], [10.034, 4.528, 17.583], [6.892, 9.237, 23.566], [5.692, 2.151, 19.899], [6.704, 0.618, 17.49], [1.64, 2.241, 23.564], [8.778, 7.496, 14.432], [8.653, 0.922, 16.47], [1.502, 10.898, 17.883], [4.086, 5.737, 23.508], [9.332, 2.232, 23.509], [3.291, 9.351, 13.784], [3.065, 2.301, 16.834], [2.384, 9.419, 15.963], [8.603, 0.728, 14.475], [4.388, 4.819, 12.353], [5.866, 9.125, 16.934], [7.884, 9.263, 16.061], [1.611, 4.394, 15.849], [8.042, 5.864, 13.116], [7.736, 1.758, 12.869], [1.435, 8.14, 14.07], [1.892, 6.087, 14.535], [8.39, 9.411, 12.672], [8.851, 9.351, 14.44], [4.912, 7.999, 18.573], [1.418, 0.514, 13.825], [3.469, 5.035, 18.485], [10.735, 9.182, 20.006], [0.568, 4.599, 11.073], [10.731, 7.433, 19.34], [8.387, 5.23, 15.644]]}, "run_times": ["melt and quench of 2 cells with the learned potential PET-MAD, 64 runs (165 atoms): 2,220 to 6,643 s each on 4 vCPUs (AMD EPYC, Intel Xeon).", "r²SCAN relaxation in VASP, 127 runs (165 atoms): 1,233 to 15,288 s each on 16 vCPUs (AMD EPYC, Intel Xeon).", "HSE06 single point in VASP, 4 runs (165 atoms): 1,239 to 1,842 s each on 16 vCPUs (AMD EPYC, Intel Xeon)."]}